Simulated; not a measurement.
{"formula": "SrAl2S4", "space_group": "Fddd", "property": "point defect", "of": {"defect": "S vacancy", "site": ["S", "32h", 0.0009, 0.2503, 0.6693]}, "method": {"name": "r²SCAN supercell at one k-point, searched from several starting structures in PBEsol, corrected for its size, and set against HSE06's band edges", "program": "VASP 6.6.1, with our DFT code for the band edges and the permittivity, and pydefect 0.10.1 for the correction", "known_error": "Seven anion vacancies' levels were 0.6 eV from measured ones on average; formation energies were 0.5 eV off for Schottky and Frenkel pairs, nearly all in halides, and a like calculation of neutral oxygen vacancies was 0.8 eV off."}, "notes": ["The remaining notes are on the crystal's structure and ground state.", "The gap in r²SCAN is typically 20 to 30% too narrow, by our tests."], "caution": "Some of these results are doubtful; see the notes after them.", "values": {"host_band_gap_eV": 4.81, "stable_charges": [2, 0, -1, -2], "further_charges_may_be_stable": true, "transition_levels": [{"charges": "+2/0", "above_valence_band_eV": 2.19, "below_conduction_band_eV": 2.63}, {"charges": "0/-1", "above_valence_band_eV": 4.2, "below_conduction_band_eV": 0.61}, {"charges": "-1/-2", "above_valence_band_eV": 4.54, "below_conduction_band_eV": 0.28}], "formation_energy_with_fermi_level_at_valence_band_top_eV": {"+2": -2.6, "+1": -0.2, "0": 1.77, "-1": 5.97, "-2": 10.5, "-3": 16.04}, "formation_energy_with_fermi_level_in_mid_gap_eV": 1.77, "growth_for_these_energies": {"favours_the_defect": "most", "chemical_potentials_from_elements_at_0_K_eV": {"S": -2.33}, "in_equilibrium_with": ["elemental Al", "solid SrS from the Materials Project"]}, "opposite_growth": {"chemical_potentials_from_elements_at_0_K_eV": {"S": 0.0}, "in_equilibrium_with": ["elemental S"], "adds_to_formation_energy_eV": 2.33}, "unpaired_electrons": {"+2": 0, "0": 0, "-1": 1, "-2": 0}, "capture_of_a_carrier": {"charge_before": 2, "captures": "electron", "zero_phonon_line_eV": 2.41, "relaxation_energy_eV": 1.52, "mean_phonon_energy_meV": 13, "huang_rhys_factor": 113.6, "classical_barrier_to_nonradiative_capture_eV": 0.13, "emission_peak_if_radiative_eV": 0.9, "emission_width_at_300_K_eV": 0.67}}, "structure": {"origin_choice": 2, "cell": {"a": 12.174, "b": 20.55, "c": 21.04}, "sites": [["Sr", "8a", 0.125, 0.125, 0.125], ["Sr", "8b", 0.125, 0.125, 0.625], ["Sr", "16g", 0.125, 0.125, 0.3736], ["Al", "32h", 0.084, 0.303, 0.2499], ["Al", "32h", 0.1219, 0.2627, 0.7504], ["S", "32h", 0.0007, 0, 0.9189], ["S", "32h", 0.0009, 0.2503, 0.6693], ["S", "32h", 0.0097, 0.3459, 0.4992], ["S", "32h", 0.014, 0.0747, 0.7507]], "relaxed_in": "r²SCAN", "starting_structure": "a calculated one from the Materials Project"}, "ground_state": {"method": "r²SCAN", "program": "our DFT code", "energy_above_hull_meV_per_atom": 0, "magnetic_order": "none"}, "notes_on_the_results": {"notes": ["Charges from +2 to −4 were calculated, in a supercell of 56 atoms whose images lie 11.9 Å apart. There, at one mean-value k-point, away from Γ, VASP relaxed 22 defect structures with PBEsol, and then, with r²SCAN, the best at each charge that the defect held. A relaxation stops, often at its first step in the second functional, once it is predicted to gain under 4 meV more in the first or 8 meV in the second, and that gain is counted. One that runs out of steps may have up to 50 meV left. The size correction (after Kumagai and Oba) uses a static permittivity of 7.4 to 8.2 by axis. Of three sites it is on the one that is lowest at a charge of +2, by 0.24 and 0.38 eV in PBEsol. Its other charges were started only there, and on another site its levels may differ. Of the four sites that S has, only three were calculated.", "Aligned by the mean electrostatic potential, HSE06's valence-band top lies 0.44 eV below r²SCAN's, and its conduction-band bottom 0.21 eV above r²SCAN's, whose gap is 4.16 eV with the supercell's settings. Unless it is said below, a deep level stays put while those edges move, so its depth changes by that edge's shift.", "The level (+2/0) takes more than one electron at once (negative U), and there the charge +1 lies 0.21 eV higher.", "At a charge of +2, one Al atom nearby moves 1.2 Å away from the site, and then has 4 S at 2.18 to 2.50 Å, while one other Al atom moves 1.2 Å away from the site. At a charge of 0, its 2 nearest Al (at first 2.27 Å away) move about 0.15 Å inwards. At a charge of −1, with one unpaired electron and 60% of the atoms' spin on two Al, its 2 nearest Al (at first 2.27 Å away) move about 0.35 Å inwards. At a charge of −2, its 2 nearest Al (at first 2.27 Å away) move about 0.45 Å inwards.", "At a charge of +2 the defect can capture an electron from the conduction-band bottom, which frees 2.41 eV. The atoms then move, by 8.8 amu^½ Å in mass-weighted distance, and give 1.52 eV to phonons, so the emission peaks at 0.90 eV. Of that relaxation, 0.18 eV is the correction for the cell's size, mostly for the ions' polarisation beyond it. The motion and its forces are only those within the cell. By the forces that set off that motion, the phonons' mean energy is 13 meV, and so the Huang–Rhys factor is 114. That makes the band 0.34 eV wide at half its height in the cold, and 0.67 eV at 300 K. The two states' parabolas cross 0.13 eV up, which is the classical barrier to capture without light. Any error in HSE06's gap passes into these energies. This capture is at the level (+2/+1), 2.40 eV above the valence-band top and 2.41 eV below the conduction-band bottom. That isn't among the levels above, since the state at a charge of +1 misses being stable by 0.21 eV where it comes nearest. In that state, with one unpaired electron and 68% of the atoms' spin on one S and two Al, its 2 nearest Al (at first 2.27 Å away) move about 0.15 Å outwards. Stiff modes rule the phonons' mean energy, so the Huang–Rhys factor is a lower bound. In our tests in GaN, this method's emission peaks were 0.15 to 0.9 eV too low.", "That near the conduction-band bottom, and at so high a charge, (−1/−2) may not lie in the gap at all, given the error of the correction for the cell's size.", "With the Fermi level at the conduction-band bottom, Al on S's site and a distant vacancy of Al together cost 0.8 eV less, so there this vacancy may turn into such a pair. A separate search, for the crystal's doping limits, found this defect lower, with a formation energy at the valence-band top of 5.74 eV at a charge of −1 and 10.32 eV at −2, though perhaps on another site. So a stable charge or a level may be missing or wrong here.", "With the Fermi level at the valence-band top, the formation energy is 22.39 eV at a charge of −4. By these runs that charge is never stable, and in a larger cell the defect may not keep it.", "With the Fermi level less than 1.30 eV above the valence-band top its energy is below zero, so it would form until it had pushed the Fermi level back.", "The size correction reaches 2.2 eV, so the energy at a charge of −3 is less sure. Only the nearest neighbours are listed, so longer bonds may be left out. HSE06 often makes so wide a gap too narrow, by a few tenths of an eV or, in the widest, by over 2 eV, so levels may lie further from one edge or both than is given, and one just inside the true gap may be missed. The edges' error also passes into the formation energies of charged states, and of those with a shallow or localised carrier."]}, "run_times": {"this_property": ["Our DFT code, r²SCAN single point (56 atoms, 2×2×2 k-mesh): 31 s on 4 vCPUs (AMD EPYC).", "Our DFT code, HSE06 single point with band energies (56 atoms, 4 k-points, bands at 1 k-point): 3.6 min on 32 vCPUs (AMD EPYC).", "Our DFT code, r²SCAN single point with band energies (56 atoms, 3×3×3 k-mesh, bands at 4 k-points): 23 s on 16 vCPUs (AMD EPYC).", "Our DFT code, r²SCAN DFPT Γ-point phonons, permittivity and Born charges with their ground state (56 atoms, 2×2×2 k-mesh, further k-points of its own for the field's response): 3.5 min on 16 vCPUs (AMD EPYC).", "pydefect, finite-size charge corrections, 26 runs: 1 to 3 s each on 4 vCPUs, summing to 60 s.", "Its runs, timed or not, include those on the perfect crystal, and any on an element, but not those behind its hull of competing phases."]}}